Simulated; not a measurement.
{"formula": "Na3CoO2", "space_group": "P4_2/mnm", "property": "lattice thermal conductivity", "of": {"temperature_K": 600}, "method": {"name": "the phonons' Boltzmann equation with three-phonon, four-phonon and isotope scattering but none by spins, and wave-like tunnelling between branches, on forces from r²SCAN", "program": "The DFT code, phono3py 4.13 and FourPhonon 1.3, with our own scripts for the force constants", "known_error": "In our tests near 300 K, some in PBEsol, crystals that were too anharmonic for this method or had imaginary modes came out at 0.3 to 4 times the measured value."}, "notes": ["The crystal is taken as perfectly ordered, and any mixing of its elements on one kind of site, as in a solid solution, would usually lower the conductivity, and greatly if their masses differ widely.", "An element's sites are numbered in the order in which the structure lists them.", "Wavevectors q are in the reciprocal axes of the conventional cell.", "The remaining notes are on the crystal's structure and ground state.", "r²SCAN can choose the wrong magnetic order, or give one to a crystal that really has none.", "r²SCAN puts the magnetic metals Cr, Fe and Co too low in energy beside many of their compounds, so this crystal's energy above the hull may be too high."], "caution": "Some of these results are doubtful; see the notes after them.", "values": {"conductivity_W_per_m_K": null}, "structure": {"cell": {"a": 9.319, "c": 4.62}, "sites": [["Na", "4f", 0.1409, 0.1409, 0], ["Na", "8i", 0.1577, 0.4729, 0], ["Co", "4g", 0.1781, 0.8219, 0], ["O", "8i", 0.0404, 0.6939, 0]], "relaxed_in": "r²SCAN", "starting_structure": "a calculated one from the Materials Project"}, "ground_state": {"method": "r²SCAN", "program": "dft", "energy_above_hull_meV_per_atom": 2, "magnetic_order": "antiferromagnetic"}, "notes_on_the_results": {"notes": ["Those differ slightly, which adds to the error of any difference between the runs, and can by itself fail a check.", "The conductivity isn't settled, since in displacements as large as thermal motion's at 600 K the cubic forces are 35.9% of the harmonic ones, and we trust force constants of the lattice at rest only up to 30%. The fitted force constants give no imaginary phonon.", "Its phonons' widths are on average 11.0% of their frequencies, where we trust this perturbation theory only up to 8%. Without four-phonon scattering, whose calculated rates are unsure once they are so high, the mean width would be 6.1%. The solution itself came to 1.24 W/(m K), as a mean over directions. That and the figures below may be far off, and count as no values. In our tests, crystals that were too anharmonic mostly came out at 0.4 to 0.9 times their measured conductivities, but CuI at 4 times. The force constants were fitted to the forces in 30 randomly displaced supercells, with Born charges found by perturbation theory with PBEsol+U, on the crystal as relaxed in that, with a U of 3.32 eV on Co.", "By direction, the solution came to 1.23 W/(m K) in the plane of a and b, and 1.25 along c.", "The forces are those of the antiferromagnetic state that was calculated, at 0 K. Its spins then have less symmetry than the crystal, so the fit averages the force constants over their domains, and misses the harmonic forces by 0.4%. Heat that the spins carry is left out, and so is their scattering of phonons. That scattering would lower the lattice's part, above all where the spins are disordered. In our test at 300 K, MnF₂, MnO and MnTe, and NiO and Fe₂O₃ with a U, came out at 0.7 to 1.4 times their measured conductivities, but Cr₂O₃ at 3.4 times.", "The heat capacity is 2.37 MJ/(m³ K). In displacements as large as classical thermal motion's, the cubic forces are 36% of the harmonic ones. The strongest bonds set that figure, which says little of a loosely held atom. Over all the modes, most of which carry little heat, the phonons' widths are on average 11.0% of their frequencies, and would be 6.1% without four-phonon scattering. Four-phonon collisions make 25% of the scattering of those that carry the heat.", "Half of the heat is carried by phonons below 49 cm⁻¹, and nine tenths below 216, in a spectrum that reaches 770 and whose widest gap runs from 366 to 636. Half is carried by free paths of over 5.1 nm, in modes that hold 0.94% of the heat capacity. Half is carried by phonons that are faster than 2.3 km/s, and half by those that live longer than 1.9 ps. These medians follow whichever modes still carry the heat, so more scattering can raise them.", "By frequency, in steps of 50 cm⁻¹ from zero, the shares of the heat are 51, 20, 11, 7, 5 and 3%, with 3% above 300. By branch, counted from the lowest at each wavevector, the first 6 carry 25, 19, 15, 4, 1 and 1%, and the other 66 together 35%.", "These are the 8 modes with the largest shares of the heat on this mesh of 275 wavevectors, each with its number of equivalent wavevectors, its frequency, speed and lifetime, and their joint share: branch 3 at q = (1/5, 0, 1/11), ×8, 44 cm⁻¹, 4.4 km/s, 3.5 ps, 4.5%; branch 3 at q = (1/5, 0, 0), ×4, 36 cm⁻¹, 5.0 km/s, 4.6 ps, 4.5%; branch 1 at q = (1/5, 0, 0), ×4, 14 cm⁻¹, 2.0 km/s, 24 ps, 3.9%; branch 1 at q = (1/5, 1/5, 1/11), ×8, 25 cm⁻¹, 2.3 km/s, 9.5 ps, 2.8%; branch 1 at q = (0, 0, 1/11), ×2, 13 cm⁻¹, 2.1 km/s, 35 ps, 2.8%; branch 2 at q = (0, 0, 1/11), ×2, 13 cm⁻¹, 2.1 km/s, 35 ps, 2.8%; branch 3 at q = (0, 0, 1/11), ×2, 36 cm⁻¹, 5.2 km/s, 4.5 ps, 2.1%; branch 2 at q = (1/5, 1/5, 1/11), ×8, 37 cm⁻¹, 3.9 km/s, 2.4 ps, 2.1%. The modes nearest Γ also stand for the longer waves that the mesh misses, so their shares, and those of the lowest frequencies, depend on the mesh. The four-phonon rates are sampled at random, so the lifetime and share of a mode that is scattered mostly that way can be far off.", "It would be 24% higher without four-phonon scattering, the same with one isotope of each element, and the same by relaxation times, which treat every collision as resisting the flow. Tunnelling between modes gives 41% of it, or 0.51 W/(m K), which is left out of the shares of the heat above. Our own correction for the longest sound waves, which phono3py's mesh samples poorly, gives 8% of the conductivity. In grains of 100 nm, whose walls scatter every phonon, it is 1.16 W/(m K), or 94% as much. That includes 0.51 W/(m K) of tunnelling, which was calculated again with the walls' scattering added to the modes' widths. Of the heat in those grains, tunnelling aside, half is carried below 56 cm⁻¹ and nine tenths below 229, and the lowest three branches carry 54%. Tunnelling isn't calculated again for the mean values without four-phonon scattering and with one isotope of each element, but is held at 0.51 W/(m K).", "By the fitted force constants, the lowest optical mode at Γ is 66 cm⁻¹, moving the atoms mostly along c, with 95% of its kinetic energy on Na (86% on Na1); and the lowest mode of the waves that double the cell, at M, is 35 cm⁻¹, moving the atoms mostly along c, with 59% of its kinetic energy on Na (30% on Na2 and 28% on Na1), 21% on O and 21% on Co. Under 40 cm⁻¹ the fit can be off by tens of cm⁻¹, and can hide a weak instability. A mode can be low because its atoms are heavy, so these shares needn't show which atom is held most loosely.", "At 600 K its phonons are strongly damped. Heat then also shifts their frequencies, which is left out, and can change the value by a third or more.", "A separate calculation of its harmonic spectrum, by frozen waves, found no imaginary mode at its own wavevectors.", "The remaining notes are on the crystal's structure and ground state.", "Learned potentials relaxed some other structures of this formula and put them higher, and DFT didn't calculate them, so one may still be lower.", "Without a U, the gap in r²SCAN of a compound with moments on an open d shell can be several times too narrow."]}, "run_times": {"this_property": ["Drawing of randomly displaced supercells: 3 s on 4 vCPUs (AMD EPYC).", "r²SCAN single point, 22 runs (spin-polarised): from 11 min (144 atoms, 4 k-points) to 81 min (240 atoms, 4 k-points) on 16 vCPUs, summing to 9.3 h.", "r²SCAN single point, 2 runs (240 atoms, 2×2×2 k-mesh, spin-polarised): 42 to 43 min each on 32 vCPUs (AMD EPYC).", "r²SCAN single point, with its SCF unconverged, 10 runs (spin-polarised): from 31 min (240 atoms, 1 k-point) to 2.7 h (240 atoms, 2 k-points) on 16 vCPUs (AMD EPYC), summing to 10 h.", "r²SCAN single point, 10 runs (spin-polarised): from 42 min (240 atoms, 1 k-point) to 4.9 h (240 atoms, 2 k-points) on 32 vCPUs, summing to 31 h.", "PBEsol+U single point, 3 runs (48 atoms, spin-polarised): from 21 s (3×3×3 k-mesh) to 34 s (45 k-points) on 16 vCPUs (AMD EPYC), summing to 76 s.", "PBEsol+U search for the lowest filling of the orbitals (48 atoms, 2×2×2 k-mesh, spin-polarised, light settings): 3.2 min on 16 vCPUs (AMD EPYC).", "PBEsol+U relaxation (48 atoms, 3×3×3 k-mesh, spin-polarised, 4 steps): 36 s on 16 vCPUs (AMD EPYC).", "PBEsol+U single point with band energies, 2 runs (48 atoms, 45 k-points, spin-polarised): 47 s (bands at 13 k-points) and 61 s (bands at 26 k-points) on 16 vCPUs (AMD EPYC).", "PBEsol+U DFPT permittivity and Born charges with their ground state (48 atoms, 3×3×3 k-mesh, 4×4×4 k-mesh for the field's response in a reduced basis, spin-polarised): 14 min on 32 vCPUs (AMD EPYC).", "phono3py and FourPhonon, phonon Boltzmann transport with three-phonon scattering and randomly sampled four-phonon processes, after a fit of force constants to given forces (24 atoms, 275 three-phonon q-points): 3.1 min on 16 vCPUs (AMD EPYC).", "Together these used 1371 vCPU-hours."]}}